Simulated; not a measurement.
{"formula": "Mg2Ge", "space_group": "Fm-3m", "property": "the elastic constants, and the bulk, shear and Young's moduli, in a hybrid", "method": {"name": "small strains in a hybrid, starting from the crystal as relaxed in r²SCANh", "program": "dft", "run_in": "r²SCANh", "as_run": ["The DFT code strained the relaxed crystal in r²SCANh. Its stresses are corrected for a coarse k-mesh by runs of r²SCAN."], "in_general": "The crystal is strained slightly along each independent direction, in the hybrid that relaxed it and its own magnetic order. Each cell's atoms are relaxed on a coarse k-mesh, and r²SCAN's change of stress on a fine one corrects for that, except in a magnetic or correlated insulator, or where a strain nearly closes r²SCAN's gap. The moduli are Hill's means at 0 K. The DFT code relaxes the crystal and each strained cell's atoms, and gives the stresses. Our own scripts combine them and fit the constants."}, "notes": ["The DFT code strained the relaxed crystal in r²SCANh. Its stresses are corrected for a coarse k-mesh by runs of r²SCAN."], "structure": {"cell": {"a": 6.356}, "sites": [["Mg", "8c", 0.25, 0.25, 0.25], ["Ge", "4a", 0, 0, 0]], "relaxed_in": "r²SCANh", "starting_structure": "a measured one from the Crystallography Open Database"}, "values": {"bulk_modulus_in_GPa": 57, "shear_modulus_in_GPa": 51, "Young's_modulus_in_GPa": 118}, "notes_on_the_results": {"notes": ["Elastic constants in GPa (atoms relaxed under strains of about 1%): C₁₁ = 127, C₁₂ = 22.0, C₄₄ = 49.9.", "A polycrystal, by Hill's mean: bulk modulus 57.2 GPa, shear modulus 51.0 GPa, Young's modulus 118 GPa, Poisson's ratio 0.16.", "Held at the hybrid's lattice and not its own, and with its atoms relaxed, r²SCAN gives a bulk modulus of 57.0 GPa and a shear modulus of 50.2 GPa."]}, "run_times": {"this_calculation": ["r²SCAN relaxation in a fixed cell for the elastic constants (3 atoms, 17×17×17 k-mesh, 1 step): 5 s on 4 vCPUs (AMD EPYC).", "r²SCAN relaxation in a fixed cell for the elastic constants, 2 runs (3 atoms, 17×17×17 k-mesh, 3 steps): 12 s each on 16 vCPUs (AMD EPYC).", "r²SCANh relaxation in a fixed cell for the elastic constants, 2 runs (3 atoms, 5×5×5 k-mesh): 14 s (2 steps) and 27 s (3 steps) on 16 vCPUs (AMD EPYC).", "r²SCAN single point for the elastic constants, 4 runs (3 atoms): from 1 s (5×5×5 k-mesh) to 39 s (17×17×17 k-mesh) on 4 vCPUs, summing to 50 s.", "Together these used 21 vCPU-minutes."]}}